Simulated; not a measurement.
{"formula": "La2Ir4Sn3Ge", "space_group": "P-4m2", "property": "plasma frequency and Fermi velocity", "method": {"name": "r²SCAN", "program": "The DFT code and BoltzTraP2 26.3.1", "known_error": "In our tests on 28 metals, its plasma frequencies missed the measured ones by 13% in the median and were mostly too high, most of all in the magnets Fe and FeSn, at 1.7 and 2.6 times the measured."}, "notes": ["BoltzTraP2 interpolated the bands from 252 irreducible k-points. The sums over the Fermi surface are at 300 K, without spin–orbit coupling. The plasma frequency is Drude's, unscreened. All electrons are taken to have one mean free path λ, which isn't calculated. Correlations that make electrons heavier are left out."], "structure": {"cell": {"a": 4.461, "c": 10.665}, "sites": [["La", "2g", 0, 0.5, 0.2575], ["Ir", "1a", 0, 0, 0], ["Ir", "1b", 0.5, 0.5, 0], ["Ir", "2g", 0, 0.5, 0.623], ["Sn", "1c", 0.5, 0.5, 0.5], ["Sn", "2g", 0, 0.5, 0.8672], ["Ge", "1d", 0, 0, 0.5]], "relaxed_in": "r²SCAN", "starting_structure": "a calculated one from the Alexandria database"}, "values": {"plasma_frequency_eV": 3.5, "rms_fermi_velocity_1e5_m_per_s": 4.33, "resistivity_times_mean_free_path_1e-16_ohm_m2": 18.7, "lowest_plasma_frequency_eV": 1.87, "highest_plasma_frequency_eV": 4.08, "resistivity_times_mean_free_path_along_best_axis_1e-16_ohm_m2": 14.0, "resistivity_times_mean_free_path_along_worst_axis_1e-16_ohm_m2": 56.8}, "ground_state": {"method": "r²SCAN", "program": "dft", "energy_above_hull_meV_per_atom": 50, "magnetic_order": "none"}, "notes_on_the_results": {"notes": ["The plasma frequency is 4.08 eV in the ab plane and 1.87 along c, with a root mean square of 3.50. On their own k-mesh, these sums have 0.53 states per eV and atom at the Fermi level.", "The resistivity times λ is 14.0 × 10⁻¹⁶ Ω m² in the ab plane and 56.8 along c, with a harmonic mean of 18.7."]}, "run_times": {"this_property": ["r²SCAN single point with band energies (10 atoms, 200 k-points, bands at 50 k-points): 24 s on 4 vCPUs (AMD EPYC).", "r²SCAN single point with band energies, 4 runs (10 atoms, 200 k-points): from 13 s (bands at 105 k-points) to 38 s (bands at 320 k-points) on 16 vCPUs (AMD EPYC), summing to 1.8 min.", "BoltzTraP2, band interpolation and Boltzmann transport, 3 runs (10 atoms, 7 bands): from 3 s (50 irreducible k-points) to 4 s (252 irreducible k-points) on 4 vCPUs (AMD EPYC), summing to 10 s.", "Together these used 31 vCPU-minutes."]}}